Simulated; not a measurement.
{"formula": "C2H12N6O8S2Zn", "space_group": "I-42d", "property": "band gap under pressure", "method": {"name": "r²SCAN+rVV10, from cells of slightly less and more volume with the shape and atoms relaxed, at 0 K", "program": "dft", "known_error": "In our tests of r²SCAN on nine mostly stiff crystals without moments, the gap's dE/d ln V was on average 1.0 eV from the measured one and its dE/dP 7 meV per GPa, though a soft crystal's error per GPa can be many times that."}, "notes": ["The remaining notes are on the crystal's structure and ground state.", "The gap in r²SCAN+rVV10 is typically 20 to 30% too narrow, by our tests."], "caution": "Some of these results are doubtful; see the notes after them.", "structure": {"cell": {"a": 9.433, "c": 14.039}, "sites": [["Zn", "4a", 0, 0, 0], ["C", "8d", 0.4871, 0.25, 0.125], ["O", "16e", 0.076, 0.6671, 0.1883], ["O", "16e", 0.1101, 0.1525, 0.1808], ["N", "8d", 0.628, 0.25, 0.125], ["N", "16e", 0.0829, 0.1781, 0.6916], ["H", "16e", 0.0285, 0.1356, 0.7467], ["H", "16e", 0.1897, 0.1802, 0.6937], ["H", "16e", 0.1821, 0.696, 0.5748], ["S", "8d", 0.0226, 0.25, 0.125]], "relaxed_in": "r²SCAN+rVV10", "starting_structure": "a calculated one from the Materials Project"}, "values": {"gap_slope_with_pressure_meV_per_GPa": 22.0, "gap_slope_with_log_volume_eV": -0.6, "least_direct_gap_slope_with_log_volume_eV": -0.58, "hydrostatic_bulk_modulus_GPa": 27.4}, "ground_state": {"method": "r²SCAN+rVV10", "program": "dft", "energy_above_hull_meV_per_atom": 42, "band_gap_eV": 5.36, "magnetic_order": "none"}, "notes_on_the_results": {"notes": ["With 2% less and more volume (steps of 0.02 in ln V), and the shape and atoms relaxed, the pressure changes by +0.59 and −0.50 GPa, which is a bulk modulus of 27.4 GPa. Each 1% of volume changes a by 0.33% and c by 0.34%.", "The r²SCAN+rVV10 gap changes by +15 meV when squeezed and by −9 meV when stretched, so dE/d ln V is −0.60 eV and dE/dP is 22.0 meV per GPa. The two sides differ, so that slope is rough.", "The least direct gap changes by +14 meV when squeezed and by −9 meV when stretched, so its dE/d ln V is −0.58 eV and its dE/dP is 21.0 meV per GPa.", "Its elastic constants didn't settle whether the structure is mechanically stable, and these results are for it with its symmetry kept.", "A slope of under 1 eV in the volume is within the method's error, so even its sign is unsure."]}, "run_times": {"this_property": ["r²SCAN+rVV10 relaxation in a fixed cell, 5 runs (62 atoms, 75 k-points): from 23 s (1 step) to 75 s (7 steps) on 16 vCPUs (AMD EPYC), summing to 3.9 min.", "r²SCAN+rVV10 single point with band energies, 3 runs (62 atoms, 16 k-points, bands at 27 k-points): 25 s each on 16 vCPUs (AMD EPYC), summing to 75 s.", "Together these used 82 vCPU-minutes."]}}